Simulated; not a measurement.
{"material": "amorphous W₆₂Zr₂₁N₁₇", "family": "amorphous metals", "design": {"base": "W", "second": "Zr", "second_percent": 21, "third": "N", "third_percent": 17, "fourth": null, "fourth_percent": 0}, "nominal_atomic_percent": {"N": 17.0, "W": 62.0, "Zr": 21.0}, "method": "One cell of this glass, which learned potentials quenched from the melt and DFT then relaxed. One cell's values scatter about the glass's. Where there is nitrogen, springs keep its atoms from pairing while a cell is hot, so a real melt might lose that nitrogen as gas. So fast a quench leaves more disorder than a real glass has, and the composition may really crystallise or unmix. VASP then calculated the cells in r²SCAN at one k-point, without spin. A cell counts as relaxed if no force is over 0.15 eV/Å. A learned potential proposes how the ions follow a strain, and directions in which it slides are pinned. That can leave one cell's modulus a fifth too high. The moduli are Voigt's averages, an upper bound. Neighbours are counted within the mean of their solid-angle shells (but within 0.4 Å of the sum of their covalent radii for a pair with N), and their means are over the atoms. The mean bond length averages each kind of bond's median. The formation energy is from the elements' crystals and molecules, whose runs had their own cutoff and k-meshes, with no correction.", "check_against_measurements": {"summary": "Against measurements on amorphous metals, this method's mean error, and its root-mean-square error in a change, were: density 3% high and 9% (31 cases); Young's modulus 9% low and 17% (58 cases, and 2 with no value). Over amorphous materials of all sorts, they were 1% high and 2% for 50 bond lengths, and 1% high and 13% for 53 coordination numbers. No formation energy or thermal conductivity was compared. Magnetisations were compared almost only for alloys rich in Fe, Co and Ni. The spins start parallel, so a dilute alloy can keep a moment here and really be no ferromagnet, as Co₄₅Y₅₅ did, with 0.12 T.", "properties": {"density": {"bar": "missed, with an error in a change of 9%, against a bar of 5.5% and 80% for predicting no change", "least_change_taken_as_resolved": "10%"}, "Young's modulus": {"bar": "missed, with an error in a change of 17% (20% among films), against a bar of 11% and 81% for predicting no change", "least_change_taken_as_resolved": "22%"}}}, "known_limit": "The mean bond length averages each kind of bond's median length, by their numbers. So it isn't a true mean, and can't show a tail of long bonds.", "atoms_in_the_cell": {"N": 18, "W": 63, "Zr": 21}, "density_g_per_cm3": 14.086, "youngs_modulus_gpa": null, "mean_coordination": 11.196, "mean_bond_length_angstrom": 2.835, "formation_energy_ev_per_atom": -0.087, "bulk_modulus_gpa": null, "shear_modulus_gpa": null, "failures": [], "structure_from_the_learned_potential": {"cubic_cell_side_angstrom": 11.788, "positions_angstrom": {"N": [[10.228, 9.497, 2.303], [4.248, 11.133, 10.223], [4.858, 1.214, 7.142], [1.73, 8.221, 3.509], [10.171, 5.579, 3.926], [7.438, 8.614, 3.401], [8.534, 0.55, 1.16], [3.674, 6.014, 10.205], [4.903, 8.37, 9.092], [2.779, 9.63, 0.734], [4.998, 8.193, 4.711], [4.965, 1.391, 0.541], [4.863, 3.691, 10.605], [2.687, 1.589, 10.492], [4.363, 11.56, 4.388], [5.736, 9.888, 1.206], [6.861, 10.454, 7.037], [7.038, 11.691, 3.486]], "W": [[10.547, 1.243, 6.447], [6.776, 7.674, 9.225], [7.76, 4.191, 1.153], [0.751, 11.333, 7.01], [1.163, 3.721, 3.198], [3.618, 3.592, 4.171], [1.533, 4.462, 5.987], [8.773, 0.038, 4.578], [10.709, 4.03, 5.515], [4.265, 5.265, 6.842], [1.887, 6.796, 6.991], [8.309, 2.633, 5.658], [2.71, 9.553, 6.88], [11.594, 6.903, 10.207], [10.377, 4.169, 2.383], [0.568, 4.306, 0.5], [10.879, 9.886, 9.685], [8.025, 1.915, 2.719], [11.718, 11.511, 11.626], [6.938, 1.474, 0.238], [2.832, 1.018, 3.376], [11.043, 3.951, 9.908], [4.874, 5.245, 0.109], [2.956, 7.728, 9.194], [10.212, 10.122, 6.933], [7.77, 8.558, 6.866], [10.447, 0.766, 9.106], [0.628, 1.459, 1.866], [8.038, 0.276, 7.077], [3.36, 0.191, 6.171], [10.755, 8.848, 0.558], [9.618, 7.667, 8.462], [0.735, 8.863, 5.182], [1.261, 1.908, 5.276], [1.463, 9.003, 11.079], [8.763, 8.334, 10.945], [8.79, 5.501, 9.895], [3.545, 2.782, 6.805], [11.169, 5.438, 7.814], [6.325, 2.639, 7.575], [6.778, 7.091, 4.857], [5.966, 4.265, 5.199], [6.966, 3.563, 10.281], [4.87, 7.777, 6.898], [10.18, 5.907, 0.295], [9.245, 3.043, 8.238], [5.852, 5.292, 2.709], [9.03, 11.236, 11.224], [3.109, 5.224, 2.028], [0.426, 8.514, 8.058], [0.446, 2.67, 7.794], [7.048, 6.518, 11.738], [0.836, 1.963, 10.751], [7.687, 1.057, 9.553], [8.312, 4.58, 3.994], [5.34, 5.326, 9.206], [11.784, 11.414, 4.542], [10.535, 2.014, 3.774], [5.421, 2.829, 2.283], [8.178, 10.178, 8.958], [2.181, 6.294, 11.533], [10.168, 11.567, 2.132], [2.702, 7.887, 1.76]], "Zr": [[7.82, 5.438, 7.207], [2.893, 11.697, 0.307], [9.835, 2.289, 0.107], [6.333, 10.052, 4.913], [2.276, 4.523, 9.116], [0.933, 10.02, 2.257], [5.177, 10.433, 8.36], [8.626, 6.923, 2.494], [5.267, 11.696, 2.26], [3.388, 9.651, 4.218], [2.096, 11.263, 9.359], [3.398, 6.62, 4.456], [5.803, 1.343, 4.902], [7.783, 9.991, 1.718], [10.297, 6.96, 5.683], [5.491, 8.059, 2.355], [4.728, 1.557, 9.907], [3.182, 2.878, 0.579], [0.201, 6.602, 2.979], [4.674, 9.245, 11.248], [9.53, 9.278, 4.268]]}}, "structure_relaxed_by_dft": {"cubic_cell_side_angstrom": 11.747, "positions_angstrom": {"N": [[9.771, 9.171, 2.166], [4.247, 11.202, 10.06], [4.824, 1.199, 7.4], [1.733, 8.114, 3.406], [10.24, 5.494, 3.942], [7.323, 8.521, 3.238], [8.518, 0.513, 1.246], [3.375, 5.921, 10.266], [4.599, 8.829, 8.499], [2.842, 9.472, 0.642], [4.944, 8.045, 4.518], [4.996, 1.381, 0.609], [4.842, 3.824, 10.494], [2.746, 1.829, 10.495], [4.268, 11.424, 4.412], [5.595, 9.892, 1.126], [6.842, 11.097, 6.2], [7.01, 11.627, 3.448]], "W": [[10.507, 1.271, 6.503], [6.575, 7.885, 9.077], [7.727, 4.181, 1.143], [0.778, 11.214, 6.934], [1.161, 3.628, 3.35], [3.607, 3.429, 4.266], [1.592, 4.449, 6.081], [8.589, 11.648, 4.778], [10.724, 4.011, 5.558], [4.318, 5.217, 6.865], [1.983, 6.947, 6.789], [8.267, 2.705, 5.718], [2.949, 9.538, 7.068], [11.315, 7.076, 10.076], [10.255, 4.087, 2.424], [0.581, 4.038, 0.762], [10.908, 9.905, 9.588], [7.908, 1.842, 2.863], [0.02, 11.386, 11.638], [6.95, 1.491, 0.331], [2.742, 0.884, 3.457], [11.321, 4.128, 9.921], [4.65, 5.376, 0.113], [3.181, 7.532, 9.097], [10.165, 10.15, 6.905], [7.721, 8.933, 6.704], [10.541, 0.791, 9.161], [0.535, 1.36, 1.932], [8.155, 0.441, 7.287], [3.295, 0.203, 6.233], [10.733, 8.851, 0.54], [9.43, 7.751, 8.273], [0.702, 8.732, 5.11], [1.196, 1.797, 5.322], [1.589, 8.843, 10.94], [8.711, 8.263, 10.856], [8.764, 5.531, 9.77], [3.528, 2.75, 6.948], [11.166, 5.543, 7.771], [6.373, 2.734, 7.638], [6.84, 7.014, 4.638], [5.937, 4.041, 5.216], [6.947, 3.646, 10.281], [5.015, 7.765, 6.685], [10.25, 5.727, 0.208], [9.307, 3.181, 8.336], [5.842, 5.133, 2.72], [9.111, 11.192, 11.242], [3.019, 5.075, 2.015], [0.485, 8.479, 8.004], [0.528, 2.752, 7.852], [6.93, 6.503, 11.615], [0.866, 1.935, 10.803], [7.744, 1.173, 9.666], [8.287, 4.799, 4.047], [5.325, 5.569, 9.235], [11.627, 11.261, 4.518], [10.411, 1.921, 3.872], [5.447, 2.684, 2.422], [8.184, 10.187, 9.083], [1.681, 6.201, 11.443], [10.154, 11.383, 2.193], [2.638, 7.705, 1.629]], "Zr": [[7.688, 5.619, 7.141], [2.907, 11.574, 0.245], [9.825, 2.258, 0.199], [6.191, 9.854, 4.61], [2.756, 3.979, 9.443], [1.121, 10.007, 2.234], [5.433, 10.812, 8.061], [8.636, 7.039, 2.219], [5.148, 11.633, 2.345], [3.273, 9.489, 4.406], [2.081, 11.197, 9.326], [3.41, 6.417, 4.39], [5.797, 1.107, 5.195], [7.682, 10.035, 1.67], [10.23, 6.929, 5.588], [5.432, 7.956, 2.121], [4.78, 1.566, 9.937], [3.137, 2.648, 0.914], [0.226, 6.498, 2.896], [4.764, 9.352, 10.964], [9.44, 9.162, 4.21]]}}, "notes_on_the_results": {"why_null": "Values of youngs_modulus_gpa, bulk_modulus_gpa and shear_modulus_gpa that aren't known to be sound are left out."}, "run_times": ["melt and quench on the learned potential PET-MAD-S 1.6 (with VASP's single points, to correct its pressure), 6 runs (98 to 105 atoms): 6,667 to 9,779 s each on 4 vCPUs (AMD EPYC).", "r²SCAN relaxation in VASP, 6 runs (98 to 105 atoms): 2,649 to 4,562 s each on 16 vCPUs (AMD EPYC, Intel Xeon).", "r²SCAN elastic constants in VASP, 6 runs (98 to 105 atoms): 1,259 to 4,164 s each on 16 vCPUs (AMD EPYC, Intel Xeon)."]}